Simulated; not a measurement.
{"formula": "Pd6SnSbTe", "space_group": "I4mm", "property": "orbital make-up of the electronic states", "method": {"name": "r²SCAN, with Löwdin's projections of the states", "program": "our DFT code", "known_error": "In our tests on 61 crystals, our DFT code and VASP agreed within 0.05 eV on a centre and 1 point on a share nine times in ten, but another choice of orbitals often changes a share by 10 to 60% of itself, and typically moves a centre by 0.1 eV, or by 0.3 for an early metal's d and 0.7 for a metal's p."}, "notes": ["Our DFT code projects the states on free atoms' orbitals, made orthogonal by Löwdin's method, and our own script averages over energy, so counts and shares are approximate.", "A shell's centre is the mean energy of the middle 80% of its filled states, over all its element's atoms, and its marks are the means around their 10% and 90% points. Its count includes its share of the bonds, so a formally empty shell has one too.", "Energies are from the Fermi level, and states are counted down to −12 eV, or −17 for Sn 5s, Sn 5p, Sb 5s, Sb 5p, Te 5s and Te 5p. A shell may have gaps between its marks, so its centre is a mean and needn't be a level. Weight in a distant band can pull a mark far out, and the centre too.", "Densities of states are of both spins, and are converged to about 5%, except beside narrow peaks and in dips. Those at the Fermi level are averaged over about 0.1 eV, so beside a steep edge they take in its tail.", "The rest of the states lies in shells that aren't named, such as most elements' outer s, or in no orbital, as between the atoms. Most metals' empty p shells aren't projected on, so their neighbours' counts and shares take in part of that weight.", "These states are calculated without spin–orbit coupling, which would split Sb 5p, Sn 5p and Te 5p."], "structure": {"cell": {"a": 4.026, "c": 20.844}, "sites": [["Pd", "2a", 0, 0, 0], ["Pd", "2a", 0, 0, 0.3001], ["Pd", "4b", 0, 0.5, 0.0955], ["Pd", "4b", 0, 0.5, 0.4051], ["Sn", "2a", 0, 0, 0.499], ["Sb", "2a", 0, 0, 0.1765], ["Te", "2a", 0, 0, 0.8154]], "relaxed_in": "r²SCAN", "starting_structure": "a calculated one, made by putting other elements into a structure from the Materials Project or the Crystallography Open Database and relaxing it with the learned potential PET-OMat"}, "values": {"filled_shells": {"Pd 4d": {"electrons_per_atom": 9.3, "centre_eV": -3.1, "lower_mark_eV": -5.1, "upper_mark_eV": -1.4}, "Sn 5s": {"electrons_per_atom": 1.4, "centre_eV": -7.99, "lower_mark_eV": -9.6, "upper_mark_eV": -1.3}, "Sn 5p": {"electrons_per_atom": 2.5, "centre_eV": -4.33, "lower_mark_eV": -6.0, "upper_mark_eV": -1.2}, "Sb 5s": {"electrons_per_atom": 1.7, "centre_eV": -9.64, "lower_mark_eV": -10.6, "upper_mark_eV": -3.5}, "Sb 5p": {"electrons_per_atom": 3.2, "centre_eV": -3.27, "lower_mark_eV": -5.5, "upper_mark_eV": -0.7}, "Te 5s": {"electrons_per_atom": 1.8, "centre_eV": -12.12, "lower_mark_eV": -12.9, "upper_mark_eV": -5.2}, "Te 5p": {"electrons_per_atom": 4.0, "centre_eV": -4.24, "lower_mark_eV": -6.2, "upper_mark_eV": -0.8}}, "states_at_the_fermi_level_per_eV_per_atom": 0.3, "mean_states_per_eV_per_atom_in_ranges_from_the_fermi_level": {"−1.5 to 0 eV": 0.66, "−0.3 to 0 eV": 0.3, "0 to 0.3 eV": 0.35, "0 to 1.5 eV": 0.42}, "shares_at_the_fermi_level_percent": {"Pd 4d": 44, "Te 5p": 17, "Sb 5p": 17, "Sn 5p": 9, "Sn 5s": 1, "Sb 5s": 1, "Te 5s": 1, "the rest": 10}, "states_at_the_fermi_level_per_eV_per_atom_of_its_element": {"Pd 4d": 0.2, "Sn 5s": 0.032, "Sn 5p": 0.23, "Sb 5s": 0.029, "Sb 5p": 0.45, "Te 5s": 0.021, "Te 5p": 0.46}}, "ground_state": {"method": "r²SCAN", "program": "our DFT code", "energy_above_hull_meV_per_atom": 32, "magnetic_order": "none"}, "notes_on_the_results": {"notes": ["Within 1.5 eV of the Fermi level the density of states, per eV and atom and averaged over about 0.1 eV, is highest (1.41) at the lower end of that range. Within 1.5 eV of the Fermi level it is lowest (0.27) at −0.10 eV."]}, "run_times": {"this_property": ["Our DFT code, r²SCAN single point with density of states (9 atoms, 9×9×9 k-mesh, 17×17×17 k-mesh for the density of states): 2.2 min on 16 vCPUs (Intel Xeon)."]}}